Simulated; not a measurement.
{"formula": "Cr4Mn", "space_group": "I4/m", "property": "magnetic moments under pressure", "method": {"name": "r²SCAN, from cells of slightly less and more volume with the shape and atoms relaxed, at 0 K", "program": "dft", "known_error": "In our tests of r²SCAN on three strongly magnetic metals, the net moment's fall with pressure was within 12% of the measured one in two of them, but three times too small in YFe₂, and in 29 crystals whose d ln m/d ln V was 1 or more, another meta-GGA found no magnetic order in half, and typically differed by a factor of two in the rest."}, "notes": ["r²SCAN can give V, Cr or Mn moments that are too large, or that the real metal lacks, and may then make it far too soft. In one test, on ten metals in which a third or more of the atoms were of those elements and had at least 1 μB, three bulk moduli were 24 to 43% below the measured ones, and the rest within 18%.", "The remaining notes are on the crystal's structure and ground state.", "r²SCAN puts the magnetic metals Cr, Fe and Co too low in energy beside many of their compounds, so one that has been made can seem unstable, most of all where that element is among its competing phases.", "r²SCAN can give a metal moments that are too large, or that the real one lacks, and can choose the wrong order.", "r²SCAN's large moments on Cr made several metals' volumes over 5% too large in our tests."], "structure": {"cell": {"a": 6.713, "c": 2.981}, "sites": [["Cr", "8h", 0.1987, 0.4001, 0], ["Mn", "2a", 0, 0, 0]], "relaxed_in": "r²SCAN", "starting_structure": "a calculated one from the Alexandria database"}, "values": {"log_moment_slope_with_log_volume": 1.46, "hydrostatic_bulk_modulus_GPa": 76.6}, "ground_state": {"method": "r²SCAN", "program": "dft", "energy_above_hull_meV_per_atom": 35, "magnetic_order": "antiferromagnetic"}, "notes_on_the_results": {"notes": ["With 2% less and more volume (steps of 0.02 in ln V), and the shape and atoms relaxed, in the same magnetic order, the pressure changes by +1.42 and −1.65 GPa, which is a bulk modulus of 76.6 GPa. Each 1% of volume changes a by 0.38% and c by 0.24%.", "The integral of the spin density's size, which is 3.08 μB per atom, changes by −3.18% when squeezed and by +2.67% when stretched, so d ln m/d ln V is 1.46."]}, "run_times": {"this_property": ["r²SCAN relaxation in a fixed cell, 7 runs (10 atoms, 640 k-points, spin-polarised): from 12 s (1 step) to 27 s (4 steps) on 16 vCPUs (AMD EPYC), summing to 1.9 min."]}}